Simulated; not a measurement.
{"formula": "NpPuO5", "space_group": "C2/c", "property": "refractive index and optical absorption", "method": {"name": "r²SCAN by independent particles, moved to HSE06's gap, without excitons, local fields, phonons or spin–orbit coupling", "program": "dft", "known_error": "We have no test on magnets, and in our tests on 54 other crystals with direct gaps over 1.2 eV, it missed the refractive index measured below the gap by 3% on average."}, "notes": ["Spin–orbit coupling, which is left out, splits a partly filled f shell, and may change the gap and this spectrum markedly.", "The onsets share the error of HSE06's gap. We have no test on such magnets, and in our tests on four magnetic dioxides of actinides HSE06 missed the measured gap by 0.3 eV on average.", "The remaining notes are on the crystal's structure and ground state.", "A partly filled 5f shell has several states in r²SCAN, and a calculation can end in one that is up to 0.1 eV per atom above the lowest, with another gap and another ranking of the magnetic orders.", "The ground state's moments on neptunium and plutonium are the spins alone, without the orbital moments that spin–orbit coupling brings. The real moments on neptunium and plutonium, and their order, may be quite different, or they may vanish.", "r²SCAN puts the filled 5f levels of neptunium and plutonium too high and the empty ones too low, so the real gap may be much wider than r²SCAN's, as it was by 1.5 to 2 eV in our tests of three dioxides.", "r²SCAN can choose the wrong magnetic order, or give one to a crystal that really has none."], "caution": "Some of these results are doubtful; see the notes after them.", "structure": {"cell": {"a": 9.276, "b": 6.591, "c": 8.133, "beta": 115.67}, "sites": [["Np", "4e", 0, 0.4588, 0.25], ["Pu", "4a", 0, 0, 0], ["O", "4e", 0, 0.0995, 0.25], ["O", "8f", 0.0123, 0.2947, 0.9691], ["O", "8f", 0.2228, 0.4643, 0.3533]], "relaxed_in": "r²SCAN", "starting_structure": "a calculated one from the Alexandria database"}, "values": {"refractive_index_at_long_wavelengths": 2.19, "electronic_permittivity": 4.79, "refractive_index_at_589_nm": 2.36, "refractive_index_at_589_nm_by_polarisation": {"perpendicular to the bc plane": 2.18, "along c": 2.34, "along b": 2.54}, "birefringence_at_long_wavelengths": 0.197, "birefringence_at_589_nm": 0.366, "abbe_number": null, "onset_of_direct_absorption_at_1_per_μm_eV": 2.46, "onset_above_band_gap_eV": 0.11, "onset_of_direct_absorption_at_10_per_μm_eV": 2.73, "direct_absorption_at_589_nm_per_μm": 0, "efficiency_of_an_ideal_solar_cell_0.5_μm_thick_by_direct_absorption_percent": 12.8}, "ground_state": {"method": "r²SCAN", "program": "dft", "energy_above_hull_meV_per_atom": 63, "magnetic_order": "ferromagnetic"}, "notes_on_the_results": {"notes": ["Every transition is moved up by 1.67 eV, which makes the least direct gap 2.37 eV, as in HSE06. The band gap in HSE06 is 2.35 eV, and without phonons nothing is absorbed between the two.", "The transition across r²SCAN's least direct gap, at Γ, is forbidden or nearly so: its Kane energy 2|p|²/m is under 0.01 eV. No transition at that point up to 3.0 eV higher has a mean Kane energy of 1 eV.", "Some polarisation reaches 1 per μm at 2.45 eV, and at 2.85 eV all of them do, a spread of 0.40 eV. The first polarisation lies along b and the last perpendicular to the bc plane, 90° apart.", "Up to 9 eV, the mean ε₂, smoothed by 0.1 eV, has peaks of 3.1 at 3.4 eV, 1.8 at 4.5 eV and 4.6 at 8.4 eV.", "The mean index rises by 0.2738 from 656 to 486 nm, for an Abbe number of 5.0, which doesn't count, since the crystal absorbs at or near those wavelengths.", "Sunlight (AM1.5G) offers 8.2 mA/cm² above the band gap of 2.35 eV, of which a film 500 nm thick on a mirror, with no reflection at its front, absorbs 6.8. With only the radiative loss of a perfect absorber with that gap, a film's efficiency would be 12.8%. That is as uncertain as the absorption near the edge.", "The shift exceeds the gap that it corrects, so the strength of the absorption near the edge is uncertain. Where that absorption is strong, the index is uncertain too, even at long wavelengths. In a magnet one shift for all transitions is crude, and those within an ion's own shell, which colour many such crystals, are missing. With Np and Pu, spin–orbit coupling could lower the edge by anything from almost nothing to about 1.2 eV, and no value from this spectrum is corrected for that. If p, d or f levels of Np and Pu form a band edge, spin–orbit coupling mixes them, which can brighten a weak or forbidden transition, though not one that parity forbids, and can shrink the spread between polarisations. r²SCAN misplaces the f levels of Np and Pu, so the transitions from or to them are unreliable."]}, "run_times": {"this_property": ["HSE06 single point with band energies, 2 runs (14 atoms, 45 k-points, bands at 6 k-points, spin-polarised): 7.1 to 11 min each on 16 vCPUs (Intel Xeon).", "PBEsol+U single point, 3 runs (14 atoms, 15 k-points, spin-polarised): 21 to 88 s each on 4 vCPUs (Intel Xeon), summing to 2.8 min.", "PBEsol+U search for the lowest filling of the orbitals (14 atoms, 15 k-points, spin-polarised, light settings): 2.0 min on 4 vCPUs (Intel Xeon).", "r²SCAN single point with independent-particle optics, 2 runs (14 atoms, 192 k-points, spin-polarised): 2.0 min (1 k-point for the optics, 67 empty bands) and 12 min (95 empty bands, k·p interpolation between the k-points) on 16 vCPUs (Intel Xeon).", "Together these used 8.8 vCPU-hours."]}}